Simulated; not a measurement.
{"formula": "ZnS", "space_group": "P6_3mc", "property": "point defect", "of": {"defect": "F on S's site"}, "method": {"name": "r²SCAN supercell at one k-point, searched from several starting structures in PBEsol, corrected for its size, and set against HSE06's band edges, with the energies of the states that are stable or nearly so from a larger supercell of 96 atoms", "program": "VASP 6.6.1, with our DFT code for the band edges and the permittivity, and pydefect 0.10.1 for the correction", "known_error": "Twenty donors' levels were 0.15 eV from measured ones on average, but the seven deeper than 0.1 eV were 0.4 off and the worst 1.4; formation energies were 0.5 eV off for Schottky and Frenkel pairs, nearly all in halides, and a like calculation of neutral oxygen vacancies was 0.8 eV off; those tests had no larger supercell."}, "notes": ["Charges from +1 to −1 were calculated, in a supercell of 48 atoms whose images lie 9.8 Å apart. There, at one mean-value k-point, away from Γ, VASP relaxed 13 defect structures with PBEsol, and then, with r²SCAN, the best at each charge that the defect held. A relaxation stops, often at its first step in the second functional, once it is predicted to gain under 4 meV more in the first or 8 meV in the second, and that gain is counted. One that runs out of steps may have up to 50 meV left. The size correction (after Kumagai and Oba) uses a static permittivity of 8.2 to 8.8 by axis.", "The remaining notes are on the crystal's structure and ground state.", "The gap in r²SCAN is typically 20 to 30% too narrow, by our tests."], "caution": "Some of these results are doubtful; see the notes after them.", "values": {"host_band_gap_eV": 3.44, "stable_charges": [1, -1], "further_charges_may_be_stable": true, "transition_levels": [{"charges": "+1/-1", "above_valence_band_eV": 2.55, "below_conduction_band_eV": 0.89}], "formation_energy_with_fermi_level_at_valence_band_top_eV": {"+1": -0.66, "-1": 4.43}, "formation_energy_with_fermi_level_in_mid_gap_eV": 1.05, "growth_for_these_energies": {"favours_the_defect": "most", "chemical_potentials_from_elements_at_0_K_eV": {"F": -3.89, "S": -1.96}, "in_equilibrium_with": ["elemental Zn", "solid ZnF₂ from the Materials Project"]}}, "structure": {"cell": {"a": 3.806, "c": 6.245}, "sites": [["Zn", "2b", "1/3", "2/3", 0], ["S", "2b", "1/3", "2/3", 0.3743]], "relaxed_in": "r²SCAN", "starting_structure": "a measured one from the Crystallography Open Database"}, "ground_state": {"method": "r²SCAN", "program": "our DFT code", "energy_above_hull_meV_per_atom": 0, "magnetic_order": "none"}, "notes_on_the_results": {"notes": ["Aligned by the mean electrostatic potential, HSE06's valence-band top lies 0.46 eV below r²SCAN's, and its conduction-band bottom 0.19 eV above r²SCAN's, whose gap is 2.79 eV with the supercell's settings. Unless it is said below, a deep level stays put while those edges move, so its depth changes by that edge's shift.", "With r²SCAN, VASP also relaxed the states that are stable or nearly so in a larger supercell, of 96 atoms whose images lie 12.5 Å apart, and corrected them likewise. That changed their energies by +0.04 eV at +1, 0.00 eV at 0, 0.00 eV at 0 with the electron trapped and +0.02 eV at −1. The results include those changes, while the structures, the relaxation that follows a capture and any other state's energy are the first cell's. Counting from the valence-band top, the first cell alone gave (+1/−1) at 2.56 eV.", "The level (+1/−1) takes more than one electron at once, but there the charge 0 lies 0.09 eV higher with its electron self-trapped (and its self-interaction taken out), so near that a negative U isn't shown.", "At a charge of +1, it has 3 Zn at 2.19 to 2.23 Å, where S had 4 Zn at 2.33 Å (of which 1 Zn is now 3.39 Å away), and lies 0.5 Å off the site. At a charge of −1, it has 3 Zn at 2.02 to 2.41 Å, where S had 4 Zn at 2.33 Å (of which 1 Zn is now 3.04 Å away), and lies 1.1 Å off the site, and one Zn atom has moved 0.9 Å towards the defect's site.", "The following capture's numbers are only for information, and aren't settled, since one of its two states is never stable. At a charge of 0 the defect can capture a hole from the valence-band top, which frees 2.64 eV. The atoms then move, by 6.6 amu^½ Å in mass-weighted distance, and give 0.93 eV to phonons, so the emission peaks at 1.70 eV. Of that relaxation, 0.15 eV is the correction for the cell's size, mostly for the ions' polarisation beyond it. The motion and its forces are only those within the cell. By the forces that set off that motion, the phonons' mean energy is 24 meV, and so the Huang–Rhys factor is 38. That makes the band 0.36 eV wide at half its height in the cold, and 0.54 eV at 300 K. The two states' parabolas cross 0.78 eV up, which is the classical barrier to capture without light. Any error in HSE06's gap passes into these energies. This capture is at the level (+1/0), 2.64 eV above the valence-band top and 0.80 eV below the conduction-band bottom. That isn't among the levels above, since the state at a charge of 0 misses being stable by 0.09 eV where it comes nearest. In that state the electron traps itself. 36% of its orbital is on one Zn, with 7% on one F and 14% in all on two S nearby. The Zn's 3 bonds to S, of 2.25 Å, lengthen by 0.14 Å. The Zn moves 0.77 Å relative to those neighbours.", "With the Fermi level at the valence-band top, the formation energy is 1.97 eV at a charge of 0. By these runs that charge is never stable.", "F₂ is taken as no richer than at 1000 K and 1 bar, and all else is at 0 K. With the Fermi level less than 0.66 eV above the valence-band top its energy is below zero, so it would form until it had pushed the Fermi level back.", "Only the nearest neighbours are listed, so longer bonds may be left out. HSE06 often makes so wide a gap too narrow, by a few tenths of an eV or, in the widest, by over 2 eV, so levels may lie further from one edge or both than is given, and one just inside the true gap may be missed. The edges' error also passes into the formation energies of charged states, and of those with a shallow or localised carrier.", "Another form of this crystal is 3 meV per atom lower, so this one may be unstable to a distortion that this supercell can't hold."]}, "run_times": {"this_property": ["Our DFT code, r²SCAN single point (4 atoms, 144 k-points): 4 s on 4 vCPUs (Intel Xeon 6975P-C).", "Our DFT code, HSE06 single point (4 atoms, 144 k-points): 5 s on 16 vCPUs (AMD EPYC).", "Our DFT code, r²SCAN single point with band energies (4 atoms, 320 k-points, bands at 4 k-points): 2 s on 4 vCPUs (AMD EPYC 9R45).", "Our DFT code, r²SCAN DFPT Γ-point phonons, permittivity and Born charges with their ground state (4 atoms, 245 k-points, further k-points of its own for the field's response): 39 s on 4 vCPUs (Intel Xeon Platinum 8488C).", "pydefect, finite-size charge corrections, 21 runs: 2 to 3 s each on 4 vCPUs, summing to 49 s.", "Its runs, timed or not, include those on the perfect crystal, and any on an element, but not those behind its hull of competing phases."]}}